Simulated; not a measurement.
{"formula": "InOBr", "space_group": "Pmmn", "property": "Seebeck coefficient against doping and temperature", "of": {"carriers": "electrons"}, "method": {"name": "Boltzmann equation at a constant relaxation time, on HSE06's bands with spin–orbit coupling, as our own script fitted them to its levels and r²SCAN's", "program": "The DFT code and BoltzTraP2 26.3.1", "known_error": "In our only tests with gaps over 1 eV in r²SCAN, on three oxides and TiCoSb, whose gaps reach 2.2 eV, it fell short of all 14 measured coefficients, typically by a third. Our checks add no k-points between the lines that a note describes, so a value can occasionally be off by several times what they show, above all where many bands cross near an edge, as in a supercell."}, "notes": ["Each mass is that of one parabolic band with as many electrons and the same conductivity or Seebeck coefficient.", "The values without an axis are for grains of all orientations side by side.", "While one sign of carrier conducts, the coefficient depends on how the relaxation time changes with energy, and not on its length. The second set of values has scattering in proportion to the density of states, which in doped crystals missed measurements by more, nearly always falling short, and sometimes had the wrong sign.", "The highest power factor is sought among the dopings of 10¹⁷ to 10²¹ per cm³ that give the coefficient the carriers' own sign, and leave the Fermi level within 0.5 eV of the gap.", "Doping only moves the Fermi level in the static crystal's bands, which is crude at 10²¹ per cm³. Phonon drag and polarons are left out, and whether the crystal can be so doped or so heated isn't calculated.", "The remaining notes are on the crystal's structure and ground state.", "The gap in r²SCAN+rVV10 is typically 20 to 30% too narrow, by our tests."], "caution": "Some of these results are doubtful; see the notes after them.", "structure": {"origin_choice": 2, "cell": {"a": 3.632, "b": 4.054, "c": 8.655}, "sites": [["In", "2a", 0.25, 0.25, 0.1145], ["O", "2b", 0.25, 0.75, 0.0379], ["Br", "2b", 0.25, 0.75, 0.66]], "relaxed_in": "r²SCAN+rVV10", "starting_structure": "a calculated one from the Materials Project"}, "values": {"net_doping_per_cm3": [1e+18, 1e+19, 1e+20, 1e+21], "seebeck_coefficient_microvolt_per_K": {"300 K": [-332, -150, -41, null], "600 K": [-422, -230, -80, null], "900 K": [-476, -282, -114, null]}, "seebeck_coefficient_with_scattering_by_density_of_states_microvolt_per_K": {"300 K": [-287, -112, -21, null], "600 K": [-373, -184, -45, null], "900 K": [-423, -230, -69, null]}, "seebeck_coefficient_by_axis_microvolt_per_K": {"a": {"300 K": [-332, -150, -41, null], "600 K": [-422, -230, -80, null], "900 K": [-477, -282, -114, null]}, "b": {"300 K": [-333, -151, -42, null], "600 K": [-424, -232, -82, null], "900 K": [-479, -285, -118, null]}, "c": {"300 K": [-331, -150, -40, null], "600 K": [-420, -229, -77, null], "900 K": [-473, -278, -108, null]}}, "conductivity_over_relaxation_time_1e18_per_ohm_m_s": {"300 K": [0.097, 0.96, 8.5, null], "600 K": [0.093, 0.92, 8.3, null], "900 K": [0.089, 0.88, 8.1, null]}, "conductivity_over_relaxation_time_by_axis_1e18_per_ohm_m_s": {"a": {"300 K": [0.11, 1.1, 9.8, null], "600 K": [0.11, 1.1, 9.6, null], "900 K": [0.1, 1.0, 9.4, null]}, "b": {"300 K": [0.089, 0.88, 8.0, null], "600 K": [0.086, 0.85, 7.9, null], "900 K": [0.083, 0.82, 7.7, null]}, "c": {"300 K": [0.09, 0.88, 7.6, null], "600 K": [0.085, 0.84, 7.4, null], "900 K": [0.081, 0.8, 7.1, null]}}, "fermi_level_above_the_conduction_band_bottom_eV": {"300 K": [-0.03, 0.05, 0.25, null], "600 K": [-0.12, 0.01, 0.24, null], "900 K": [-0.24, -0.05, 0.23, null]}, "conductivity_mass_in_electron_masses": {"300 K": [0.29, 0.29, 0.33, null], "600 K": [0.3, 0.31, 0.34, null], "900 K": [0.32, 0.32, 0.35, null]}, "seebeck_mass_in_electron_masses": {"300 K": [0.28, 0.28, 0.3, null], "600 K": [0.29, 0.29, 0.3, null], "900 K": [0.29, 0.29, 0.3, null]}, "highest_power_factor_over_relaxation_time_1e10_W_per_m_K2_s": {"300 K": 2.2, "600 K": 6.0, "900 K": 11}, "doping_at_that_power_factor_per_cm3": {"300 K": 1e+19, "600 K": 4e+19, "900 K": 7e+19}, "seebeck_coefficient_at_that_power_factor_microvolt_per_K": {"300 K": -135, "600 K": -135, "900 K": -140}, "gap_of_these_bands_eV": 3.23}, "ground_state": {"method": "r²SCAN+rVV10", "program": "dft", "energy_above_hull_meV_per_atom": 0, "magnetic_order": "none"}, "notes_on_the_results": {"notes": ["The bands are r²SCAN's, corrected by a fit to HSE06's own levels at 56 k-points. Near the edges the fit misses a point that is left out of it by about 5 meV, on average.", "The bands have a gap of 3.23 eV, against a gap of 2.62 eV in r²SCAN with spin–orbit coupling.", "Within 0.3 eV of their bottom, the conduction bands have minima at Γ (one valley).", "The sums count the calculated bands' states within 1.2 eV of the band edges, with BoltzTraP2's limit on the Fermi function's argument (fd._FD_XMAX) set to 60. For the second set, our script finds the mean squared velocity at each energy in bins of 0.005 meV, on up to eight randomly shifted k-meshes.", "BoltzTraP2 interpolated the bands from 637 k-points that symmetry leaves distinct, and misses further points near the edges by about 1 meV. The crystal's lattice planes lie up to 8.7 Å apart, so each k-point near a band edge was put on a line of 12 across the zone, at right angles to those planes. As a check, the sums were repeated with lines of half as many, and with a Fourier series that is smoother from one line to the next, each time with other random shifts. That changes the given tables of Seebeck coefficients and conductivities by 1% or less, with a coefficient's size taken as at least 86 μV/K and at most 500.", "A null Seebeck coefficient at one doping is where the Fermi level would lie over 0.5 eV beyond the gap, which wasn't calculated."]}, "run_times": {"this_property": ["r²SCAN single point, 2 runs (6 atoms): 4 s (80 k-points) and 9 s (294 k-points) on 4 vCPUs (AMD EPYC).", "r²SCAN single point with band energies, 2 runs (6 atoms, 80 k-points): 7 s (bands at 19 k-points) and 8 s (bands at 101 k-points) on 4 vCPUs (AMD EPYC).", "r²SCAN+SOC single point with band energies, 4 runs (6 atoms, 80 k-points): from 8 s (bands at 64 k-points) to 15 s (bands at 156 k-points) on 16 vCPUs (AMD EPYC), summing to 44 s.", "r²SCAN+SOC single point with band energies, 2 runs (6 atoms, 80 k-points): 10 s (bands at 11 k-points) and 13 s (bands at 18 k-points) on 4 vCPUs (AMD EPYC).", "Gaussian-process model of a hybrid's correction to the bands, 3 runs: 1 to 2 s each on 4 vCPUs, summing to 4 s.", "HSE06+SOC single point with band energies, 2 runs (6 atoms, 75 k-points, light settings): 45 s (bands at 21 k-points) and 45 s (bands at 17 k-points) on 16 vCPUs (AMD EPYC).", "r²SCAN+SOC single point with band energies, 2 runs (6 atoms, 80 k-points): 9 s (bands at 171 k-points) and 12 s (bands at 172 k-points) on 16 vCPUs (Intel Xeon).", "BoltzTraP2, band interpolation and Boltzmann transport, 3 runs (6 atoms, 7 bands): from 12 s (426 irreducible k-points) to 14 s (637 irreducible k-points) on 4 vCPUs (AMD EPYC), summing to 39 s.", "BoltzTraP2, band interpolation and search for valleys (6 atoms, 7 bands, 300 irreducible k-points): 3 s on 4 vCPUs (AMD EPYC).", "Together these used 48 vCPU-minutes."]}}